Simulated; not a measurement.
{"formula": "Cu2HgSiTe4", "space_group": "I-42m", "property": "point defect", "of": {"defect": "Cu vacancy"}, "method": {"name": "DD-RSH-CAM supercell at one k-point, with the atoms relaxed from where r²SCAN+rVV10 left them after a search in PBEsol, and corrected for its size, with r²SCAN+rVV10's changes of energy in a larger supercell of 128 atoms", "program": "VASP 6.6.1, with our DFT code for the band gap and the permittivities, our DFT code for the step to the valence-band top and the gap's change on relaxing, and pydefect 0.10.1 for the correction", "known_error": "This sort of defect wasn't checked systematically, but donors' levels deeper than 0.1 eV were 0.4 eV from measured ones on average, and anion vacancies' 0.2 eV; those tests had no larger supercell and no relaxation in the hybrid. Any check of this hybrid's levels against measurement, here or in the notes, used r²SCAN's step from the supercell's highest filled level to the valence-band top. None was repeated with the hybrid's own step, which is used here. That step is calculated in our DFT code, and is taken to be the same in VASP."}, "notes": ["Those differ slightly, which adds to the error of any difference between the runs, and can by itself fail a check.", "A shallow level's depth isn't the hybrid's own, since the model takes its mass and permittivity from the study in r²SCAN.", "The remaining notes are on the crystal's structure and ground state.", "The ground state's two gaps alone don't show whether spin–orbit coupling has inverted the bands.", "r²SCAN+rVV10 puts Cu's and Ag's filled d levels too high, so such a compound's gap is typically 0.6 to 1.1 eV too narrow, and can close.", "With spin–orbit coupling a gap in r²SCAN+rVV10 is usually too narrow, unless the bands are inverted, so it needn't be nearer the real one than the gap without."], "caution": "Some of these results are doubtful; see the notes after them.", "values": {"host_band_gap_eV": 1.11, "stable_charges": [0, -1], "transition_levels": [{"charges": "0/-1", "above_valence_band_eV": 0.02, "below_conduction_band_eV": 1.09, "kind": "shallow acceptor"}]}, "structure": {"cell": {"a": 6.116, "c": 11.78}, "sites": [["Cu", "4d", 0, 0.5, 0.25], ["Hg", "2a", 0, 0, 0], ["Si", "2b", 0, 0, 0.5], ["Te", "8i", 0.2295, 0.2295, 0.3646]], "relaxed_in": "r²SCAN+rVV10", "starting_structure": "a calculated one from the Materials Project"}, "ground_state": {"method": "r²SCAN+rVV10", "program": "our DFT code", "energy_above_hull_meV_per_atom": 0, "magnetic_order": "none"}, "notes_on_the_results": {"notes": ["Charges from +1 to −1 were calculated, in a supercell of 48 atoms whose images lie 11.3 Å apart. There, at one mean-value k-point, away from Γ, VASP relaxed six defect structures with PBEsol, and then, with r²SCAN+rVV10, the best at each charge that the defect held. A relaxation stops, often at its first step in the second functional, once it is predicted to gain under 4 meV more in the first or 8 meV in the second, and that gain is counted. One that runs out of steps may have up to 50 meV left. The size correction (after Kumagai and Oba) uses a static permittivity of 13.5 to 16.0 by axis, from our DFT code's perturbation theory with r²SCAN. That functional gives this crystal a direct gap of only 0.36 eV, so the permittivity is a rough one, from a coarse k-mesh that avoids the points of high symmetry.", "VASP then relaxed the perfect cell and two of the defect's structures in DD-RSH-CAM, on the same lattice but without dispersion forces. The perfect cell's atoms moved by up to 0.05 Å, which gained 0.23 eV, and the defect's structures were given the same moves beforehand. The valence-band top is the perfect cell's highest level, moved by DD-RSH-CAM's own step from its k-point to the true top. The gap of 1.11 eV is DD-RSH-CAM's by our DFT code on r²SCAN's structure, plus the 0.11 eV by which relaxing widened it in the crystal's own cell. These values leave out spin–orbit coupling, which narrows the ground state's gap by 0.16 eV. The step from the perfect cell's highest filled level to the valence-band top is 0.16 eV, by two DD-RSH-CAM runs in our DFT code: the relaxed perfect supercell at its one k-point, and the crystal's own cell on a k-mesh, with its atoms given that part of the supercell's moves which keeps the crystal's symmetry. Having only one k-point shifts that level, usually downwards through the exact exchange, and counting the step from it cancels that error. DD-RSH-CAM's share of exact exchange falls from 100% at short range to 7% at long range, which is the inverse of the crystal's electronic permittivity, and is half way between at 0.4 Å. In our tests DD-RSH-CAM gives Cu₂O its measured gap, but makes those of CuCl, CuBr and CuI 0.5 to 0.8 eV too wide.", "With r²SCAN+rVV10, VASP also relaxed the states that are stable or nearly so in a larger supercell, of 128 atoms whose images lie 17.0 Å apart, and corrected them likewise. That changed their energies by 0.00 eV at −1. DD-RSH-CAM wasn't run in that cell, and its energies at those charges are given the same changes.", "As the Fermi level rises through the gap, the defect's charge goes from 0 to −1. (0/−1) is shallow: no deeper state of its hole was found, and a hydrogen-like model with a calculated band mass of 0.4 free-electron masses binds it by roughly 0.024 eV. No positive state was found to be stable in the gap.", "Counting from the valence-band top, the study from r²SCAN+rVV10's energies, in HSE06's gap of 0.8 eV, has (0/−1) shallow, about 0.024 eV from the valence-band top by a hydrogen-like model.", "At a charge of −1, its 4 nearest Te (at first 2.58 Å away) move about 0.25 Å inwards.", "In DD-RSH-CAM some of the charge is in a band at a charge of 0, so that state is left out.", "The defect's own relaxation in DD-RSH-CAM gained 0.06 eV at −1.", "These further numbers aren't settled. A state at a charge of 0 isn't counted, since some of the charge is in a band. If it is counted, then by DD-RSH-CAM's own states, at 0 and −1, (0/−1) lies 0.09 eV above the valence-band top. The energy of so spread a hole depends on the cell. At its one k-point, the perfect crystal's highest filled level lies 0.16 eV below the valence-band top, and the hole gains up to 0.13 eV by exchange with itself."]}, "run_times": {"this_property": ["Our DFT code, r²SCAN DFPT permittivity and Born charges with their ground state (8 atoms, 200 k-points, further k-points of its own for the field's response): 53 s on 16 vCPUs (AMD EPYC).", "Our DFT code, RPA@r²SCAN dielectric matrix at one q-point with its ground state (8 atoms, 4 k-points, 919 empty bands, 150 eV screening cutoff): 28 s on 16 vCPUs (AMD EPYC).", "Our DFT code, DD-RSH-CAM single point (8 atoms, 75 k-points): 74 s on 16 vCPUs (AMD EPYC).", "Our DFT code, DD-RSH-CAM's screened stand-in single point with band energies (8 atoms, 75 k-points, bands at 1 k-point): 93 s on 16 vCPUs (AMD EPYC).", "Our DFT code, r²SCAN single point, 2 runs (8 atoms): 7 s (75 k-points) and 16 s (200 k-points) on 4 vCPUs (AMD EPYC).", "Our DFT code, r²SCAN single point with band energies, 4 runs (8 atoms, 5×5×5 k-mesh): from 11 s (bands at 3 k-points) to 19 s (bands at 70 k-points) on 4 vCPUs (AMD EPYC), summing to 55 s.", "Our DFT code, HSE06 single point with band energies (8 atoms, 75 k-points, bands at 2 k-points): 59 s on 16 vCPUs (AMD EPYC).", "Our DFT code, HSE06 single point (8 atoms, 75 k-points): 40 s on 16 vCPUs (AMD EPYC).", "Our DFT code, r²SCAN DFPT permittivity and Born charges with their ground state (8 atoms, 75 k-points): 3.9 min on 16 vCPUs (AMD EPYC).", "Our DFT code, r²SCAN DFPT Γ-point phonons with their ground state (8 atoms, 75 k-points): 12 min on 16 vCPUs (AMD EPYC).", "pydefect, finite-size charge corrections, 7 runs: 3 to 4 s each on 4 vCPUs (AMD EPYC), summing to 24 s.", "Our DFT code, DD-RSH-CAM single point of the perfect supercell for the step to the valence-band top (48 atoms, 1 k-point): 50 s on 16 vCPUs (Intel Xeon).", "Our DFT code, DD-RSH-CAM single point with band edges, on the relaxed atoms, for the step to the valence-band top (8 atoms, 125 k-points): 51 s on 16 vCPUs (Intel Xeon).", "Our DFT code, DD-RSH-CAM single point with band edges for the step to the valence-band top (8 atoms, 125 k-points): 97 s on 16 vCPUs (Intel Xeon).", "Its runs, timed or not, include those on the perfect crystal, and the semilocal search for the defect's structures."]}}